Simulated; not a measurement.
{"formula": "CaCO3", "space_group": "P-1", "property": "Raman spectrum", "method": {"name": "harmonic modes at Γ, from force constants, Born charges and Raman tensors by perturbation theory in r²SCAN, with Placzek's formula for a powder's areas at 532 nm and 300 K, off resonance", "program": "The DFT code, with our own scripts for the modes, their symmetries and their areas", "known_error": "In our tests on 40 insulators, half of 110 measured Raman lines were met within 1.4%, and nine in ten within 7%; the line of largest area was the one that is measured strongest in 8 of 10 crystals (whose spectra we took from memory), and no efficiency was set against a measured one."}, "notes": ["Strongest means of largest area. Widths aren't calculated, and a narrow line may stand taller.", "Only a few kinds of bond are examined in naming a mode's motion, so it may also stretch others.", "The remaining notes are on the crystal's structure and ground state.", "The gap in r²SCAN is typically 20 to 30% too narrow, by our tests."], "structure": {"cell": {"a": 6.211, "b": 6.416, "c": 6.429, "alpha": 94.12, "beta": 105.74, "gamma": 106.44}, "sites": [["Ca", "2i", 0.0409, 0.2642, 0.3273], ["Ca", "2i", 0.4521, 0.8081, 0.222], ["C", "2i", 0.0105, 0.2408, 0.7767], ["C", "2i", 0.4795, 0.2691, 0.2649], ["O", "2i", 0.0431, 0.7717, 0.0467], ["O", "2i", 0.0837, 0.6494, 0.3629], ["O", "2i", 0.1422, 0.1372, 0.7227], ["O", "2i", 0.3802, 0.1372, 0.3802], ["O", "2i", 0.389, 0.7958, 0.8329], ["O", "2i", 0.438, 0.45, 0.2477]], "relaxed_in": "r²SCAN", "starting_structure": "a calculated one from the Materials Project"}, "values": {"lines_allowed_by_symmetry": 30, "strongest_line_cm-1": 1106, "strongest_line_percent_of_area": 22, "strongest_line_efficiency_1e-9_per_cm_per_sr": 33, "total_efficiency_1e-9_per_cm_per_sr": 150, "lines": [{"frequency_cm-1": 92, "symmetry": "Ag", "area_percent_of_strongest": 14, "kinetic_energy_and_motion": "O 50%, Ca 43%"}, {"frequency_cm-1": 106, "symmetry": "Ag", "area_percent_of_strongest": 30, "kinetic_energy_and_motion": "O 54%, Ca 36%"}, {"frequency_cm-1": 122, "symmetry": "Ag", "area_percent_of_strongest": 2, "kinetic_energy_and_motion": "O 62%, Ca 25%; shifts CO₃ groups"}, {"frequency_cm-1": 130, "symmetry": "Ag", "area_percent_of_strongest": 7, "kinetic_energy_and_motion": "Ca 47%, O 47%"}, {"frequency_cm-1": 155, "symmetry": "Ag", "area_percent_of_strongest": 20, "kinetic_energy_and_motion": "O 87%; turns CO₃ groups"}, {"frequency_cm-1": 161, "symmetry": "Ag", "area_percent_of_strongest": 7, "kinetic_energy_and_motion": "O 70%, Ca 25%"}, {"frequency_cm-1": 168, "symmetry": "Ag", "area_percent_of_strongest": 21, "kinetic_energy_and_motion": "O 59%, Ca 40%"}, {"frequency_cm-1": 196, "symmetry": "Ag", "area_percent_of_strongest": 10, "kinetic_energy_and_motion": "Ca 56%, O 35%"}, {"frequency_cm-1": 199, "symmetry": "Ag", "area_percent_of_strongest": 19, "kinetic_energy_and_motion": "O 69%, Ca 21%"}, {"frequency_cm-1": 213, "symmetry": "Ag", "area_percent_of_strongest": 5, "kinetic_energy_and_motion": "Ca 58%, O 35%"}, {"frequency_cm-1": 225, "symmetry": "Ag", "area_percent_of_strongest": 9, "kinetic_energy_and_motion": "O 50%, Ca 44%"}, {"frequency_cm-1": 240, "symmetry": "Ag", "area_percent_of_strongest": 22, "kinetic_energy_and_motion": "O 57%, Ca 35%"}, {"frequency_cm-1": 249, "symmetry": "Ag", "area_percent_of_strongest": 38, "kinetic_energy_and_motion": "O 66%, Ca 26%"}, {"frequency_cm-1": 261, "symmetry": "Ag", "area_percent_of_strongest": 16, "kinetic_energy_and_motion": "O 59%, Ca 35%"}, {"frequency_cm-1": 284, "symmetry": "Ag", "area_percent_of_strongest": 5, "kinetic_energy_and_motion": "O 66%, Ca 28%"}, {"frequency_cm-1": 302, "symmetry": "Ag", "area_percent_of_strongest": 27, "kinetic_energy_and_motion": "O 65%, Ca 30%"}, {"frequency_cm-1": 306, "symmetry": "Ag", "area_percent_of_strongest": 20, "kinetic_energy_and_motion": "O 71%, Ca 24%"}, {"frequency_cm-1": 322, "symmetry": "Ag", "area_percent_of_strongest": 12, "kinetic_energy_and_motion": "O 81%, Ca 17%; turns CO₃ groups"}, {"frequency_cm-1": 682, "symmetry": "Ag", "area_percent_of_strongest": 3, "kinetic_energy_and_motion": "O 91%; bends CO₃ groups"}, {"frequency_cm-1": 683, "symmetry": "Ag", "area_percent_of_strongest": 5, "kinetic_energy_and_motion": "O 91%; bends CO₃ groups"}, {"frequency_cm-1": 723, "symmetry": "Ag", "area_percent_of_strongest": 9, "kinetic_energy_and_motion": "O 92%; bends CO₃ groups"}, {"frequency_cm-1": 732, "symmetry": "Ag", "area_percent_of_strongest": 7, "kinetic_energy_and_motion": "O 91%; bends CO₃ groups"}, {"frequency_cm-1": 857, "symmetry": "Ag", "area_percent_of_strongest": "<1", "kinetic_energy_and_motion": "C 78%, O 22%; bends CO₃ groups"}, {"frequency_cm-1": 858, "symmetry": "Ag", "area_percent_of_strongest": 1, "kinetic_energy_and_motion": "C 78%, O 22%; bends CO₃ groups"}, {"frequency_cm-1": 1098, "symmetry": "Ag", "area_percent_of_strongest": 22, "kinetic_energy_and_motion": "O 99%; stretches C–O symmetrically"}, {"frequency_cm-1": 1106, "symmetry": "Ag", "area_percent_of_strongest": 100, "kinetic_energy_and_motion": "O 99%; stretches C–O symmetrically"}, {"frequency_cm-1": 1412, "symmetry": "Ag", "area_percent_of_strongest": 1, "kinetic_energy_and_motion": "C 72%, O 27%; stretches C–O antisymmetrically"}, {"frequency_cm-1": 1425, "symmetry": "Ag", "area_percent_of_strongest": 2, "kinetic_energy_and_motion": "C 72%, O 27%; stretches C–O antisymmetrically"}, {"frequency_cm-1": 1521, "symmetry": "Ag", "area_percent_of_strongest": 12, "kinetic_energy_and_motion": "C 72%, O 27%; stretches C–O antisymmetrically"}, {"frequency_cm-1": 1537, "symmetry": "Ag", "area_percent_of_strongest": 14, "kinetic_energy_and_motion": "C 72%, O 28%; stretches C–O antisymmetrically"}], "optical_modes_by_where_symmetry_allows_them": {"Raman": "30Ag", "infrared": "27Au"}, "mean_electronic_permittivity": 2.73}, "measured": ["Measured on CaCO3 (R-3c): electronic permittivity 2.63 (in the basal plane, infrared reflectance).", "Measured on CaCO3 (calcite, R-3c): electronic permittivity 2.683 (in the basal plane, extrapolated from visible refractive index, refractive index dispersion).", "Measured on CaCO3 (calcite, R-3c): electronic permittivity 2.182 (along c, extrapolated from visible refractive index, refractive index dispersion)."], "ground_state": {"method": "r²SCAN", "program": "dft", "energy_above_hull_meV_per_atom": 0, "magnetic_order": "none"}, "notes_on_the_results": {"notes": ["In the vibration at 1106 cm⁻¹, with the largest move of an atom taken as 0.1 Å, the first-order changes of length include +0.03 to +0.11 Å for C–O (1.26 to 1.30 Å long, and changing most at 1.30) and −0.09 to +0.02 Å for Ca–O (2.29 to 2.69 Å long, and changing most at 2.30).", "For the three strongest lines, the sites with at least 15% of the kinetic energy are: O2 (31%), O3 (29%) and O1 (27%) in the Ag line at 1106 cm⁻¹; O5 (28%), O3 (27%) and Ca1 (22%) in the Ag line at 249 cm⁻¹; O6 (24%) and Ca1 (23%) in the Ag line at 106 cm⁻¹. An element's sites are numbered in the structure's order.", "A separate calculation of its harmonic spectrum, by frozen waves, found no imaginary mode at its own wavevectors."]}, "run_times": {"this_property": ["r²SCAN DFPT Γ-point phonons, permittivity and Born charges with their ground state (20 atoms, 48 k-points, further k-points of its own for the field's response): 39 s on 16 vCPUs (AMD EPYC).", "r²SCAN DFPT Raman tensors and χ⁽²⁾ with their ground state (20 atoms, 3×3×3 k-mesh, further k-points of its own for the field's response): 56 s on 16 vCPUs (Intel Xeon).", "Together these used 25 vCPU-minutes."]}}